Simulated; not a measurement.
{"formula": "Tl3NpSn2Se6", "space_group": "C2/m", "property": "magnetic ground state among collinear orders", "method": {"name": "r²SCAN+rVV10", "program": "dft", "known_error": "On compounds of Ce, Yb and the actinides in our tests, it told rightly whether a magnet has a net moment or is an antiferromagnet in 29 of 41, and gave moments to 30 of 43 that have no magnetic order."}, "notes": ["The moments are spins alone, and a site's is that within a sphere whose radius is about 0.4 of its atom's shortest bond.", "A label such as Se1 counts that element's sites, in the structure's order.", "A partly filled 5f shell has several states in r²SCAN, and a calculation can end in one that is up to 0.1 eV per atom above the lowest, with another gap and another ranking of the magnetic orders.", "The moments on neptunium are the spins alone, without the orbital moment, which opposes the spin and is usually as large or larger. The real moments on neptunium, and their order, may be quite different, or they may vanish.", "r²SCAN+rVV10 can give a metal moments that are too large, or that the real one lacks, and can choose the wrong order."], "caution": "Some of these results are doubtful; see the notes after them.", "values": {"magnetic_order": "ferromagnetic", "kind_of_order_is_decided_in_this_method": false, "net_moment_μB_per_formula_unit": 2.83, "magnetisation_T": 0.095, "site_moments_μB": {"Np": 3.07, "Se1": -0.06, "Se2": -0.06}, "spin_polarisation_at_fermi_level_percent": -17, "with_spin_orbit": {"sizes_of_spin_moments_μB": {"Np": 2.88}, "net_spin_moment_μB_per_formula_unit": 2.61}, "without_it_on_the_same_k_points": {"sizes_of_spin_moments_μB": {"Np": 3.1}, "net_spin_moment_μB_per_formula_unit": 3.37}, "list_of_orders": [{"order": "spins opposed in all of the Np–Np pairs at 7.28 Å and all at 7.88 Å", "energy_meV_per_magnetic_atom": -231}, {"order": "spins opposed in all of the Np–Np pairs at 7.28 Å and none at 7.88 Å", "energy_meV_per_magnetic_atom": -229}, {"order": "spins opposed in half of the Np–Np pairs at 7.28 Å and all at 7.88 Å", "energy_meV_per_magnetic_atom": -222}, {"order": "spins opposed in half of the Np–Np pairs at 7.28 Å and none at 7.88 Å", "energy_meV_per_magnetic_atom": -4.9}, {"order": "parallel spins", "energy_meV_per_magnetic_atom": 0}]}, "structure": {"cell": {"a": 7.312, "b": 12.598, "c": 7.882, "beta": 107.54}, "sites": [["Tl", "2a", 0, 0, 0], ["Tl", "4g", 0, 0.3302, 0], ["Np", "2d", 0, 0.5, 0.5], ["Sn", "4h", 0, 0.1663, 0.5], ["Se", "4i", 0.2478, 0, 0.711], ["Se", "8j", 0.2293, 0.3385, 0.7062]], "relaxed_in": "r²SCAN+rVV10", "starting_structure": "a calculated one from the Alexandria database"}, "ground_state": {"method": "r²SCAN+rVV10", "program": "dft", "energy_above_hull_meV_per_atom": 21}, "notes_on_the_results": {"notes": ["The values with spin–orbit coupling rest on a further run, with no atom moved and the spins started along c. All the others leave it out. A small change in an actinide's spin doesn't show that the coupling matters little. ", "By their coarse meshes of k-points, the list's energies can be several meV off.", "The polarisation is averaged over about 0.1 eV, and is negative since it favours the minority spin.", "The magnetic order is undecided, since the states that were compared may fill their orbitals differently. The values are for the one that ends lowest.", "This is the lowest state found from six collinear starts. The list's distances and energies, per Np, are from rougher runs with fewer k-points, on the structure relaxed from parallel spins. With the two compared states relaxed and with the full k-points, the best other state lies 102 meV per Np higher. The list leaves out further states, from +167 up.", "The rougher runs and the final ones disagree by far more than their k-points explain, so they probably reached different fillings of the orbitals. So the differences from parallel spins in the list aren't couplings of the spins, and the order is in doubt.", "The ground state's Fermi level lies about 0.4 eV below a gap of about 0.4 eV, with 1 hole between them for every 12 atoms. It isn't a half-metal: the minority spin has a gap of 0.97 eV, but the Fermi level lies 0.24 eV below it. r²SCAN puts the filled 5f levels of neptunium too high and the empty ones too low, which can close a gap, and then makes its magnetic order and spin polarisation unreliable.", "Spin–orbit coupling takes the ground state's density of states at the Fermi level from 0.50 to 0.34 per eV per atom. So large a change may come from a sharp peak, and is then unreliable."]}}